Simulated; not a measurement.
{"formula": "C13H13N", "space_group": "P2_1", "property": "spin–orbit splittings at the band edges", "method": {"name": "r²SCAN with spin–orbit coupling", "program": "dft", "known_error": "In our tests on 11 semiconductors with no atom heavier than tellurium, r²SCAN's split-off energies were typically 5% under the measured ones (in Carrier and Wei, arXiv:cond-mat/0403409), while its gaps are usually too narrow, and its spin splittings have had only one test against measurement (Sakano et al., arXiv:1205.3005)."}, "notes": ["The bands, and so the gap, were made self-consistent with spin–orbit coupling, with no atom moved.", "Coordinates of k are in the reciprocal axes of the conventional cell.", "The remaining notes are on the crystal's structure and ground state.", "In a crystal of molecules, the gap in r²SCAN+rVV10 was typically 35 to 45% narrower than by G₀W₀ in our tests."], "structure": {"cell": {"a": 8.231, "b": 6.277, "c": 8.955, "beta": 100.76}, "sites": [["C", "2a", 0.0121, 0, 0.3917], ["C", "2a", 0.0377, 0.7738, 0.813], ["C", "2a", 0.0679, 0.3258, 0.7159], ["C", "2a", 0.0935, 0.164, 0.3041], ["C", "2a", 0.1493, 0.621, 0.9126], ["C", "2a", 0.1691, 0.4088, 0.8618], ["C", "2a", 0.2816, 0.2798, 0.9522], ["C", "2a", 0.3378, 0.5681, 0.1346], ["C", "2a", 0.3711, 0.3563, 0.0913], ["C", "2a", 0.421, 0.646, 0.2766], ["C", "2a", 0.4321, 0.812, 0.6744], ["C", "2a", 0.4663, 0.0205, 0.63], ["C", "2a", 0.488, 0.2313, 0.189], ["H", "2a", 0.0156, 0.3834, 0.1147], ["H", "2a", 0.0303, 0.7249, 0.2545], ["H", "2a", 0.0809, 0.5781, 0.554], ["H", "2a", 0.1023, 0.9289, 0.4833], ["H", "2a", 0.1165, 0.8709, 0.7535], ["H", "2a", 0.1454, 0.2219, 0.6605], ["H", "2a", 0.1625, 0.283, 0.38], ["H", "2a", 0.182, 0.0832, 0.2461], ["H", "2a", 0.3017, 0.1169, 0.9187], ["H", "2a", 0.3437, 0.7143, 0.5992], ["H", "2a", 0.3938, 0.807, 0.3087], ["H", "2a", 0.4034, 0.0822, 0.5213], ["H", "2a", 0.4883, 0.5704, 0.8456], ["N", "2a", 0.229, 0.6967, 0.0437]], "relaxed_in": "r²SCAN+rVV10", "starting_structure": "a measured one from the Crystallography Open Database"}, "values": {"r²SCAN_gap_without_the_coupling_eV": 3.35, "r²SCAN_gap_with_the_coupling_eV": 3.35, "valence_top_at": "zone-boundary point k = (0.5, 0, −0.5)", "conduction_bottom_at": "near k = (0, 0.17, 0.5)", "valence_spin_splitting_meV": 0, "valence_spin_splitting_coefficient_α_eV_Å": "under 0.05", "conduction_spin_splitting_meV": 0, "conduction_spin_splitting_coefficient_α_eV_Å": "under 0.05"}, "ground_state": {"method": "r²SCAN+rVV10", "program": "dft", "energy_above_hull_meV_per_atom": 121, "magnetic_order": "none"}, "notes_on_the_results": {"notes": ["Without the coupling, neither edge is a threefold level that lies clear of the other bands, so no split-off energy is given.", "Spins at the valence edge: the band's two branches lie within 1 meV of each other. Near the zone-boundary point k = (0.5, 0, −0.5) they have no splitting that is linear in k, or one with a coefficient under 0.05 eV Å.", "Spins at the conduction edge: the band's two branches lie within 1 meV of each other. Near the zone-boundary point k = (0, 0, 0.5) they have no splitting that is linear in k, or one with a coefficient under 0.05 eV Å.", "The remaining notes are on the crystal's structure and ground state.", "Its volume ends 9% smaller than in the measured structure from which it began. The calculation leaves out thermal and zero-point expansion."]}, "run_times": {"this_property": ["r²SCAN single point, 2 runs (54 atoms): 10 s (24 k-points) and 18 s (90 k-points) on 16 vCPUs (AMD EPYC).", "r²SCAN single point with band energies, 3 runs (54 atoms, 24 k-points): from 11 s (bands at 15 k-points) to 24 s (bands at 74 k-points) on 16 vCPUs (AMD EPYC), summing to 53 s.", "r²SCAN+SOC single point with band energies (54 atoms, 24 k-points, with a search for the band edges over many further k-points): 81 s on 16 vCPUs (AMD EPYC).", "Together these used 43 vCPU-minutes."]}}